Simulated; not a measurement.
{"formula": "MgV3O6", "space_group": "P1", "property": "relaxed structure and formation energy", "method": {"name": "r²SCAN+U (U = 1 eV on V)", "program": "dft", "known_error": "On oxides and halides with a U in our tests, it missed measured formation enthalpies by 0.03 eV per atom and volumes by 1% on average. Its competing phases and elements may have used any of our builds. Put on one zero, their energies agreed within 0.13 meV per atom in nine of ten, but about one magnetic run in fifty ended in another state."}, "notes": ["A learned potential took the relaxation's first steps, and DFT finished it. No distortion of lower symmetry was looked for, except any that an order of spins or orbitals brings, so the crystal may be unstable against one.", "The hull is built from a list of measured and predicted phases of these elements, in the same method. Most of those were relaxed by a learned potential and then loosely by DFT, which in a few left the potential's cell as it was.", "The energies of the metals with a U, and of O₂, F₂ and Cl₂, each have a shift that is fitted to measured formation enthalpies.", "A label such as V1 counts that element's sites, in the structure's order.", "The formation energy is relative to hcp Mg, V's fitted energy and O₂'s fitted energy.", "In our tests on oxides, the gap in r²SCAN with a U missed measured ones by 0.5 eV on average, and was about as often too wide as too narrow.", "r²SCAN+U can choose the wrong magnetic order, or give one to a crystal that really has none."], "caution": "Some of these results are doubtful; see the notes after them.", "structure": {"cell": {"a": 5.068, "b": 4.995, "c": 5.375, "alpha": 105.96, "beta": 104.71, "gamma": 111.2}, "sites": [["Mg", "1a", 0, 0, 0], ["V", "1a", 0.4508, 0.5509, 0.5042], ["V", "1a", 0.6522, 0.3981, 0.9883], ["V", "1a", 0.8286, 0.2012, 0.4721], ["O", "1a", 0.0233, 0.4011, 0.2527], ["O", "1a", 0.2758, 0.3349, 0.6969], ["O", "1a", 0.4467, 0.2172, 0.2246], ["O", "1a", 0.6277, 0.9773, 0.6977], ["O", "1a", 0.746, 0.8005, 0.222], ["O", "1a", 0.8384, 0.5692, 0.7342]], "relaxed_in": "r²SCAN+U (U = 1 eV on V)", "before_relaxation": {"source": "a calculated one from the Materials Project", "space_group": "P1", "cell": {"a": 5.094, "b": 5.103, "c": 5.368, "alpha": 104.01, "beta": 104.71, "gamma": 112.75}, "sites": [["Mg", "1a", 0, 0, 0], ["V", "1a", 0.4778, 0.5774, 0.4702], ["V", "1a", 0.6566, 0.3937, 0.961], ["V", "1a", 0.8428, 0.216, 0.4599], ["O", "1a", 0.0445, 0.4129, 0.2183], ["O", "1a", 0.2868, 0.3538, 0.6731], ["O", "1a", 0.4564, 0.215, 0.2072], ["O", "1a", 0.633, 0.9882, 0.6888], ["O", "1a", 0.7347, 0.7946, 0.2218], ["O", "1a", 0.8548, 0.5884, 0.7198]]}}, "values": {"formation_energy_eV_per_atom": -2.545, "energy_above_hull_meV_per_atom": 95, "band_gap_eV": 0.43, "gap_is_direct": false, "least_direct_gap_eV": 0.63, "density_g_per_cm3": 4.05, "volume_Å3_per_atom": 11.21, "magnetic_order": "ferromagnetic", "kind_of_order_is_decided_in_this_method": true, "net_moment_μB_per_formula_unit": 5.0, "dimensions_of_bonding": 3, "is_polar": true, "nearest_neighbours_Å": {"V–O": 1.83, "Mg–O": 1.95}, "neighbours": {"Mg": "5 O at 1.95 to 2.14 Å", "V1": "6 O (5 at 1.83 to 1.99 and 1 at 2.63 Å)", "V2 and V3": "6 O at 1.86 to 2.19 Å [VO₆ octahedron, uneven bonds, angles 79 to 101°]", "O1, O3 and O6": "3 V at 1.90 to 2.09 Å and 1 Mg at 1.95 to 2.03 Å", "O2": "3 V (1 at 1.85, 1 at 1.99 and 1 at 2.03 Å)", "O4": "3 V (1 at 1.83, 1 at 2.08 and 1 at 2.19 Å) and 1 Mg at 2.10 Å", "O5": "3 V (1 at 1.86, 1 at 1.90 and 1 at 2.63 Å, the nearest two 177° apart) and 1 Mg at 2.14 Å"}, "shortest_distances_of_other_pairs_Å": {"Mg–V": 2.86, "V–V": 2.93}, "lowest_mixture_of_other_formulas": [{"formula": "V3O5", "space_group": "P-1", "share_of_atoms": 0.4, "formation_energy_eV_per_atom": -2.519, "structure_is_from": "the Materials Project"}, {"formula": "MgV2O4", "space_group": "I4_1/a", "share_of_atoms": 0.35, "formation_energy_eV_per_atom": -2.7, "structure_is_from": "the Materials Project"}, {"formula": "MgVO3", "space_group": "Cmcm", "share_of_atoms": 0.25, "formation_energy_eV_per_atom": -2.749, "structure_is_from": "the Materials Project"}], "energy_above_that_mixture_meV_per_atom": 95}, "notes_on_the_results": {"notes": ["Through its 5 O, Mg shares edges with 5 V, and corners with 5 V. Through its 6 O, V1 shares edges with 2 Mg and 5 V, and corners with 1 Mg and 2 V (V–O–V 152 to 160°). Through its 6 O, V2 shares edges with 2 Mg and 4 V, and corners with 1 Mg and 4 V (V–O–V 152 to 177°). Through its 6 O, V3 shares edges with 1 Mg and 5 V, and corners with 3 Mg and 2 V (V–O–V 161 to 177°).", "Another structure of this formula, one from the Materials Project in space group P1 too but with its atoms arranged differently, lies 17 meV per atom below the crystal. That structure has a formation energy of −2.562 eV per atom and 10.8 Å³ per atom, and is listed with 10 atoms in its primitive cell. On its own mesh of k-points, that structure's gap is 1.0 eV in r²SCAN+U (a full calculation may find another magnetic order, and a gap that differs by about 1 eV).", "Occupations of the d shells' natural orbitals, out of 1 for each spin, with U = 1 eV on V: V1, majority 0.99, 0.36, 0.33, 0.29, 0.27 and minority 0.28, 0.25, 0.20, 0.15, 0.10; V2, majority 0.97, 0.94, 0.28, 0.26, 0.22 and minority 0.21, 0.20, 0.11, 0.08, 0.07; V3, majority 0.96, 0.89, 0.29, 0.22 × 2 and minority 0.23, 0.20, 0.11, 0.09, 0.07.", "The electrons with a U may settle in several states, and this is the lowest that a search found in this cell.", "The band gap is indirect, from a point near k = (0.2, 0.34, −0.05) to the zone-boundary point k = (0.5, 0, −0.5). Both edges of the gap belong to the majority spin. The least direct gap within one spin lies at a point near k = (0.08, −0.03, 0.18). Here k is in the reciprocal axes of the conventional cell."]}, "run_times": {"relaxation_and_ground_state": ["The learned potential PET-OMat, first guess at the structure, which DFT may not use (10 atoms): 8 s on 4 vCPUs (Intel Xeon).", "r²SCAN+U single point, 5 runs (10 atoms): from 10 s (48 k-points, spin-polarised, light settings) to 30 s (96 k-points, spin-polarised) on 4 vCPUs (AMD EPYC), summing to 83 s.", "r²SCAN+U single point, 43 runs (spin-polarised): from 9 s (10 atoms, 180 k-points, light settings) to 71 s (20 atoms, 256 k-points) on 16 vCPUs (AMD EPYC), summing to 14 min.", "r²SCAN+U search for the lowest filling of the orbitals, 2 runs (10 atoms, 3×3×3 k-mesh, spin-polarised, light settings): 16 to 37 s each on 4 vCPUs (AMD EPYC).", "r²SCAN+U relaxation, 5 runs (spin-polarised): from 43 s (10 atoms, 180 k-points, 11 steps) to 86 s (20 atoms, 90 k-points, 17 steps) on 16 vCPUs (AMD EPYC), summing to 4.4 min.", "r²SCAN+U single point with band energies, 2 runs (10 atoms, 8×8×8 k-mesh, spin-polarised): 25 s (bands at 52 k-points) and 45 s (bands at 602 k-points) on 16 vCPUs (AMD EPYC).", "Together these used 5.5 vCPU-hours."]}}